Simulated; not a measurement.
{"formula": "Ca3Au3Zn8", "space_group": "Immm", "property": "electric field gradients and quadrupole couplings", "method": {"name": "r²SCAN", "program": "dft", "known_error": "These runs use's own PAW data, which differ from the ground state's."}, "notes": ["The gradients are for atoms at rest. Vzz is the tensor's principal value of largest size. A coupling is the size of eQVzz/h, for the isotope's tabulated quadrupole moment Q (Stone, IAEA, INDC(NDS)-0833, 2021). A site's number counts its element's sites in the structure's order.", "Spin–orbit coupling is left out, which can move the gradients at and beside Au. In our tests it moved some heavy elements' by next to nothing, and Bi's in Bi₂Se₃ by over half."], "caution": "Some of these results are doubtful; see the notes after them.", "structure": {"cell": {"a": 4.335, "b": 9.239, "c": 13.068}, "sites": [["Ca", "2a", 0, 0, 0], ["Ca", "4i", 0, 0, 0.3211], ["Au", "2d", 0.5, 0, 0.5], ["Au", "4h", 0, 0.2402, 0.5], ["Zn", "8l", 0, 0.2754, 0.1274], ["Zn", "8l", 0, 0.3588, 0.3177]], "relaxed_in": "r²SCAN", "starting_structure": "a calculated one from the Alexandria database"}, "values": {"sites": {"Ca1": {"Vzz_1e21_V_per_m2": -1.35, "asymmetry": 0.3, "isotope": "43Ca", "quadrupole_coupling_size_MHz": 1.33, "highest_NQR_line_MHz": 0.282}, "Ca2": {"Vzz_1e21_V_per_m2": -1.32, "asymmetry": 0.54, "isotope": "43Ca", "quadrupole_coupling_size_MHz": 1.3, "highest_NQR_line_MHz": 0.27}, "Au1": {"Vzz_1e21_V_per_m2": 10.8, "asymmetry": 0.62, "Vzz_axis": "along a", "isotope": "197Au", "quadrupole_coupling_size_MHz": 143, "highest_NQR_line_MHz": 76.0}, "Au2": {"Vzz_1e21_V_per_m2": 21.3, "asymmetry": 1.0, "isotope": "197Au", "quadrupole_coupling_size_MHz": 282, "highest_NQR_line_MHz": 163}, "Zn1": {"Vzz_1e21_V_per_m2": 4.09, "asymmetry": 0.25, "isotope": "67Zn", "quadrupole_coupling_size_MHz": 12.1, "highest_NQR_line_MHz": 3.57}, "Zn2": {"Vzz_1e21_V_per_m2": -4.42, "asymmetry": 0.06, "isotope": "67Zn", "quadrupole_coupling_size_MHz": 13.0, "highest_NQR_line_MHz": 3.91}}}, "ground_state": {"method": "r²SCAN", "program": "dft", "energy_above_hull_meV_per_atom": 55, "magnetic_order": "none"}, "notes_on_the_results": {"notes": ["By Löwdin's projections in the DFT code, Au1's d orbitals hold 9.75 electrons, and dxy + dx²−y² − (dxz + dyz)/2 − dz² is −0.03, with z along the axis of Vzz; Au2's d orbitals hold 9.74 electrons, and dxy + dx²−y² − (dxz + dyz)/2 − dz² is −0.02, with z along the axis of Vzz. These counts move charge from anions to cations, so they compare only between sites with like neighbours, and to about 0.03 electron. A positive imbalance makes Vzz more positive, but uneven p orbitals, which aren't counted, often outweigh it.", "The gradient at Au1 and Au2 is less sure than the known error says. Those of linear gold(I) were 11 to 38% too small, and those of square-planar gold(III) up to 1.9 mm/s off, most of all where the measured one is near zero.", "At Ca1, Ca2, Zn1 and Zn2, a coarser mesh of k-points may change the gradient by up to a quarter, or by 0.04 × 10²¹ V/m² where it is small.", "Where the asymmetry is near 1, Vzz's sign and axis say little."]}, "run_times": {"this_property": ["r²SCAN single point with electric field gradients (14 atoms, 675 k-points): 45 s on 4 vCPUs (Intel Xeon).", "r²SCAN single point with electric field gradients on a coarser k-mesh as a check (14 atoms, 400 k-points): 36 s on 4 vCPUs (Intel Xeon).", "r²SCAN single point (14 atoms, 400 k-points): 25 s on 16 vCPUs (Intel Xeon).", "Together these used 12 vCPU-minutes."]}}